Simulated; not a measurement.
{"fragment": "SiH2CH3", "formula": "SiCH5", "covered_by": "CH3*, 8 in the cell, or 6.8 a nm²", "face": "CoSi(100)", "about": "Part of a network of reactions for the thermal atomic layer deposition of CoSi on itself. The slab was cut from the crystal at rev-vdW-DF2's lattice (a = 4.419 Å), and is 7.5 Å thick, with its lowest 50% of atoms held and Co and Si outermost. In rev-vdW-DF2 it had the lowest surface energy, by only 1 to 3%, of 29 endings of 6 low-index faces that aren't polar, each in its smallest cell, at chemical potentials midway between those of the film's equilibria with its two neighbouring solids. In rev-vdW-DF2's tests of this slab with Cl, CO and an adatom, a finer k-mesh than the energies' moved an energy of adsorption by up to 0.008 eV (0.5%), a wider cell (where the site was the same) by 0.005 eV (0.3%), and more held layers by 0.01 eV (0.7%), where the percentages are of those energies' mean size. The clean slab has no moment in rev-vdW-DF2, but r²SCAN+rVV10 has a magnetic state that is 20 meV an atom lower, which isn't used.", "method": "Plane-wave PAW DFT in our DFT code. rev-vdW-DF2 made the structures and vibrations, from starts that learned potentials proposed, and r²SCAN+rVV10, optB88-vdW and RPBE are single points on those structures. optB88-vdW is close kin to rev-vdW-DF2, so their agreement shows little. RPBE has no dispersion, so it binds large fragments too weakly, to the slab and to each other. A star marks what is adsorbed. Energies are electronic, with no zero-point energy unless they say so. PET-MAD ran with D3 dispersion. The slab is Co48Si48, with its lowest 48 atoms held, in a cell of 1.17 nm² by 25 Å, with a dipole correction. Its k-mesh is 2×2 shifted for structures and 3×3 for energies, which are extrapolated from a Gaussian smearing of 0.2 eV. Each energy had a search for lower electronic states. rev-vdW-DF2's also tested for a magnet, and the other methods have spin only where it found one. In a bond or a structure the slab's atoms are marked (s) and the layer's (l), and z is from the slab's highest atom under the layer alone. Atoms count as bonded within 1.22 times the sum of their covalent radii plus 0.1 Å, and hollows of different stacking aren't told apart. Wavenumbers are with the slab held still, so by the reduced mass the stretch of a bond to one of its atoms is too low, by up to about half where that atom is much the lighter. The layer is held still too, so the stretch of a heavy atom's bond to one of its light atoms can be several times too low. The layer's copies are spectators, and whatever the equation names is added to them. Every structure has that same count, which stay whole on the slab but are arranged anew, and its energy is taken against the layer alone, as its own search arranged it, which needn't be the lowest way. What is added can squeeze the spectators into the rest of a small cell, which can cost more than on a wide face at this coverage. Only a metal atom that is added, bare or in a complex, may bond to spectators, and not if one of its ligands is their like. Any other bond to one counts as another species, and so as another step. Whether such a layer would form, or last at a process's temperature, isn't tested here.", "the_layer_alone_in_rev-vdW-DF2": {"copies_by_their_bonds": {"C to 1 Co and 1 Si; H to 1 Co": 4, "C to 1 Co": 2, "C to 1 Si": 2}}, "known_errors": ["Against 9 binding energies of H, O and small molecules on Ru, Rh and Ir, derived from measurements, the mean absolute error was 0.33 eV (29% of the mean size) in rev-vdW-DF2, 0.49 (43%) in r²SCAN+rVV10, 0.33 (29%) in optB88-vdW and 0.29 (25%) in RPBE. In rev-vdW-DF2, all of them were too strong. RPBE's error is mostly that of NH₃ and two alkanes, which it binds too weakly or not at all. In rev-vdW-DF2, 7 differences between them of over 0.2 eV (0.61 on average) were 25% off, and 100% had the right sign. So rev-vdW-DF2 missed our pass mark (0.2 eV and 25%, with differences under 50% off and 85% right in sign). Trends between faces are barely tested. No measured case had a halogen, a precursor or a large ligand, or was on Mo or a compound.", "That check is of clean faces. Among spectators only two values were checked, water's binding among O on Ru and CO's barrier to burning among O on Rh (with 0.44 of a layer, against the measured 0.5), and the mean absolute error was 0.18 eV (20% of the mean size) in rev-vdW-DF2, 0.33 (37%) in r²SCAN+rVV10, 0.18 (21%) in optB88-vdW and 0.27 (30%) in RPBE. These are too few for a pass.", "A lower arrangement may exist. A fragment that is no step's reactant has seldom had such a start.", "Of 161 random states and tops on covered faces, a search twice as long from another seed found one lower by over 0.1 eV for 29 (18%), by 1.12 eV at most, and only a higher one for 25. It found one for 1 of the 2 that had none.", "In 14 random cases with no spin in the narrower cells, VASP's r²SCAN+rVV10 gave the saddles' heights over their two ends within 0.008 eV of this program's on average (1.0% of their mean size), and 0.04 eV at worst."], "search": "The learned potential PET-MAD relaxed 68 starts, and then 32 changes to the lowest. Some were set aside, as it bonded to a spectator (8 starts); a spectator broke up (2 starts). Another learned potential relaxed the lowest again. DFT relaxed 5 of the proposed structures.", "reaction": "CH4(g) + SiH4(g) → SiH2CH3* + 1.5 H2(g)", "its_energy_eV": {"covered": {"rev-vdW-DF2": -0.23, "r²SCAN+rVV10": -0.31, "optB88-vdW": -0.14, "RPBE": 0.92, "range": "1.23 eV, 308% of their mean size (0.17 eV without RPBE)", "signs": "differ, but only by RPBE's"}, "clean": {"rev-vdW-DF2": -1.02, "r²SCAN+rVV10": -1.25, "optB88-vdW": -0.86, "RPBE": -0.24}}, "rise_from_the_clean_face_eV": {"rev-vdW-DF2": 0.79, "r²SCAN+rVV10": 0.93, "optB88-vdW": 0.72, "RPBE": 1.16, "range": "0.44 eV, 49% of their mean size (0.21 eV without RPBE)", "signs": "agree"}, "in_rev-vdW-DF2": {"bonded": "Si to 2 Co and 2 Si; H to 1 Co", "bonded_on_the_clean_face": "Si to 2 Co and 2 Si; H to 1 Co", "bonds_to_the_slab_Å": {"Si5–Co(s)": [2.28, 2.39], "Si5–Si(s)": [2.71, 2.9], "H6–Co(s)": [1.57]}, "own_bonds_Å": {"C1–H2": 1.1, "C1–H3": 1.1, "C1–H4": 1.1, "C1–Si5": 1.9, "Si5–H6": 1.72, "Si5–H7": 1.5}, "bader_charge_e": 0.09, "bader_charges_e": {"C1": -0.68, "H2": 0.02, "H3": 0.01, "H4": 0.0, "Si5": 1.81, "H6": -0.44, "H7": -0.65}, "work_function_eV": {"the_layer_alone": 4.32, "with_it": 4.3}, "wavenumbers_cm-1": "125 159 196 244 275 306 522 641 658 736 747 908 1075 1214 1404 1416 1704 2113 2937 3014 3036", "to_the_nearest_spectators_Å": ["H7–H(l) 1.98", "H4–H(l) 2.39", "H6–C(l) 2.65"], "structure_Å": "C1 0.00 0.00 2.84; H2 -0.85 -0.21 3.51; H3 0.63 0.76 3.33; H4 0.59 -0.92 2.70; Si5 -0.63 0.80 1.23; H6 -2.35 0.64 1.26; H7 -0.69 2.22 1.69; Co(s) 0.17 0.06 -0.89; Si(s) -0.89 2.29 -1.01; Si(s) -1.37 -1.69 -0.06; Co(s) -2.30 0.54 -0.31; H(l) 0.92 3.22 2.26; H(l) 0.81 -2.95 1.45; C(l) -4.86 1.23 1.86"}, "run_times": ["a search for a fragment's layers with the learned potential PET-MAD (168 atoms): 8,293 s on 16 vCPUs (AMD EPYC).", "anneals by molecular dynamics, and relaxations with a learned potential, and not DFT (128 atoms): 125 s on one shared H100.", "relaxations with a learned potential, and not DFT, 2 runs (128 to 135 atoms): 1 to 2 s each on one shared H100.", "rev-vdW-DF2 relaxation of a slab in our DFT code, 10 runs (128 to 135 atoms): 90 to 159 s each on 16 vCPUs (AMD EPYC, Intel Xeon).", "rev-vdW-DF2 single point on a slab in our DFT code, with a search for lower electronic states, 4 runs (128 to 135 atoms): 27 to 1,708 s each on 16 vCPUs (AMD EPYC, Intel Xeon).", "a search for a fragment's poses with the learned potential PET-MAD (103 atoms): 288 s on 16 vCPUs (AMD EPYC).", "a search for a fragment's poses among spectators with the learned potential PET-MAD (135 atoms): 699 s on 16 vCPUs (Intel Xeon).", "r²SCAN+rVV10 single point on a slab in our DFT code, with a search for lower electronic states, 2 runs (128 to 135 atoms): 182 to 253 s each on 16 vCPUs (AMD EPYC, Intel Xeon).", "optB88-vdW single point on a slab in our DFT code, with a search for lower electronic states, 2 runs (128 to 135 atoms): 49 to 59 s each on 16 vCPUs (AMD EPYC).", "RPBE single point on a slab in our DFT code, with a search for lower electronic states, 2 runs (128 to 135 atoms): 68 to 75 s each on 16 vCPUs (AMD EPYC, Intel Xeon).", "rev-vdW-DF2 force constants of an adsorbate by finite differences in our DFT code, 2 runs (135 atoms): 412 to 617 s each on 16 vCPUs (Intel Xeon)."]}